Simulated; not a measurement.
{"formula": "K3Li2PtF9", "space_group": "P-3m1", "property": "spin–orbit splittings at the band edges", "method": {"name": "r²SCAN with spin–orbit coupling", "program": "dft", "known_error": "In our tests on 11 semiconductors with no atom heavier than tellurium, r²SCAN's split-off energies were typically 5% under the measured ones (in Carrier and Wei, arXiv:cond-mat/0403409), while its gaps are usually too narrow, and its spin splittings have had only one test against measurement (Sakano et al., arXiv:1205.3005)."}, "notes": ["The bands, and so the gap, were made self-consistent with spin–orbit coupling, with no atom moved.", "The crystal has an inversion, which with time reversal keeps every level twofold, so no band's spins are split.", "The remaining notes are on the crystal's structure and ground state.", "In our tests on compounds of Rh, Ir, Pd, Pt or Au with oxygen or a halogen, the gap in r²SCAN was typically 30 to 50% narrower than HSE06's, which may itself be too wide.", "With spin–orbit coupling a gap in r²SCAN is usually too narrow, so it needn't be nearer the real one than the gap without."], "values": {"r²SCAN_gap_without_the_coupling_eV": 3.21, "r²SCAN_gap_with_the_coupling_eV": 2.97, "valence_top_at": "K", "conduction_bottom_at": "L", "valence_spin_splitting_meV": 0, "valence_spin_splitting_coefficient_α_eV_Å": 0, "conduction_spin_splitting_meV": 0, "conduction_spin_splitting_coefficient_α_eV_Å": 0}, "structure": {"cell": {"a": 5.712, "c": 7.211}, "sites": [["K", "1a", 0, 0, 0], ["K", "2d", "1/3", "2/3", 0.2963], ["Li", "2d", "1/3", "2/3", 0.8898], ["Pt", "1b", 0, 0, 0.5], ["F", "3e", 0.5, 0, 0], ["F", "6i", 0.1608, 0.8392, 0.6549]], "relaxed_in": "r²SCAN", "starting_structure": "a calculated one from the Alexandria database"}, "ground_state": {"method": "r²SCAN", "program": "dft", "energy_above_hull_meV_per_atom": 22, "magnetic_order": "none"}, "notes_on_the_results": {"notes": ["Without the coupling, the valence edge at A has three levels within 44 meV. With it, the second pair of levels there lies 207 meV lower than the first, and the third 241 meV lower. The closest fit to one threefold level has a split-off energy of 221 meV, with the reverse of the coupling's sign in p orbitals. That doesn't count as a value, since without the coupling another level lies only 145 meV beyond them, and may be among those pairs.", "Without the coupling, the conduction edge isn't a threefold level that lies clear of the other bands, so it gets no split-off energy."]}, "run_times": {"this_property": ["r²SCAN+SOC single point with band energies (15 atoms, 4×4×4 k-mesh, with a search for the band edges over many further k-points): 13 s on 16 vCPUs (Intel Xeon)."]}}